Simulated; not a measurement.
{"formula": "C7H13Cl3HgN2", "space_group": "Cc", "property": "effective masses", "method": {"name": "r²SCAN+rVV10 without spin–orbit coupling or phonons, as the bare bands' conductivity masses, averaged over each edge's carriers at 300 K", "program": "The DFT code and BoltzTraP2 26.3.1", "known_error": "We have no test on bands as narrow as its holes', whose masses depend strongly on the functional, and whose real carriers often hop as small polarons, while in our tests the electrons' masses of 12 semiconductors were 8% off HSE06's."}, "notes": ["A carrier's mass is the harmonic mean over directions.", "The distance to the next band is the least at one k-point, among the states within 0.1 eV of the edge.", "A density-of-states mass gives the effective density of states at 300 K, and can lie under the conductivity mass where a band isn't parabolic.", "Coordinates of k are in the reciprocal axes of the conventional cell.", "The remaining notes are on the crystal's structure and ground state.", "The gap in r²SCAN+rVV10 is typically 20 to 30% too narrow, by our tests."], "values": {"electron_mass_mₑ": 2.7, "electron_masses_by_direction_mₑ": {"at 4° from c": 1.6, "at 4° from the normal to the bc plane": 3.8, "along b": 4.1}, "electron_density_of_states_mass_mₑ": 2.3, "effective_density_of_conduction_states_at_300_K_per_cm3": 8.9e+19, "conduction_bottom_at": "Γ", "distance_to_the_next_conduction_band_eV": 0.3, "hole_mass_mₑ": 6.8, "hole_masses_by_direction_mₑ": {"at 2° from c": 3.0, "along b": 13, "at 2° from the normal to the bc plane": 32}, "hole_density_of_states_mass_mₑ": 7.2, "effective_density_of_valence_states_at_300_K_per_cm3": 4.9e+20, "valence_top_at": "zone-boundary point k = (1, 0, 0)", "distance_to_the_next_valence_band_eV": 0.14}, "structure": {"cell": {"a": 16.46, "b": 10.576, "c": 7.331, "beta": 108.63}, "sites": [["N", "4a", 0, 0.1348, 0], ["N", "4a", 0.1068, 0.2012, 0.9151], ["H", "4a", 0.0216, 0.3341, 0.9807], ["H", "4a", 0.0193, 0.0643, 0.4797], ["H", "4a", 0.0953, 0.2695, 0.5598], ["H", "4a", 0.1587, 0.0204, 0.8754], ["H", "4a", 0.1429, 0.3828, 0.8777], ["H", "4a", 0.1885, 0.174, 0.6381], ["H", "4a", 0.1858, 0.4632, 0.6055], ["H", "4a", 0.2108, 0.3576, 0.4442], ["H", "4a", 0.2293, 0.2746, 0.9609], ["H", "4a", 0.2797, 0.3698, 0.6853], ["H", "4a", 0.3663, 0.3651, 0.4052], ["H", "4a", 0.4157, 0.2786, 0.6205], ["H", "4a", 0.4161, 0.4473, 0.6253], ["Hg", "4a", 0.3849, 0.0729, -0.0088], ["C", "4a", 0.0402, 0.2376, 0.9682], ["C", "4a", 0.0414, 0.0295, 0.9631], ["C", "4a", 0.109, 0.0712, 0.9109], ["C", "4a", 0.1621, 0.2671, 0.6531], ["C", "4a", 0.1646, 0.2874, 0.8604], ["C", "4a", 0.2129, 0.3704, 0.5933], ["C", "4a", 0.419, 0.3641, 0.5407], ["Cl", "4a", 0.2878, 0.0886, 0.3131], ["Cl", "4a", 0.4026, 0.2972, 0.0384], ["Cl", "4a", 0.497, 0.0449, 0.7758]], "relaxed_in": "r²SCAN+rVV10", "starting_structure": "a measured one from the Crystallography Open Database"}, "ground_state": {"method": "r²SCAN+rVV10", "program": "dft", "energy_above_hull_meV_per_atom": 170, "magnetic_order": "none"}, "notes_on_the_results": {"notes": ["The remaining notes are on the crystal's structure and ground state.", "Its volume ends 7% smaller than in the measured structure from which it began. The calculation leaves out thermal and zero-point expansion."]}, "run_times": {"this_property": ["r²SCAN+rVV10 single point with band energies, 6 runs (52 atoms, 24 k-points): from 11 s (bands at 1 k-point) to 1.9 min (bands at 320 k-points) on 16 vCPUs (AMD EPYC), summing to 6.7 min.", "BoltzTraP2, band interpolation and Boltzmann transport (52 atoms, 7 bands, 320 irreducible k-points): 5 s on 4 vCPUs (AMD EPYC).", "Together these used 1.8 vCPU-hours."]}}